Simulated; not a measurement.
{"formula": "Sc4SnSbN", "space_group": "Cmcm", "property": "electric field gradients and quadrupole couplings", "method": {"name": "r²SCAN", "program": "dft", "known_error": "In our tests on 74 crystals, none a known magnet or with a U, 83 quadrupole couplings lay typically 10% from the measured ones, but small ones can be far off, and in four salts with nearly degenerate d orbitals Fe's Mössbauer splittings were mostly 1.6 to 3 times too large."}, "notes": ["The gradients are for atoms at rest. Vzz is the tensor's principal value of largest size. A coupling is the size of eQVzz/h, for the isotope's tabulated quadrupole moment Q (Stone, IAEA, INDC(NDS)-0833, 2021). A site's number counts its element's sites in the structure's order.", "Spin–orbit coupling is left out, which can move the gradients at and beside Sn and Sb. In our tests it moved some heavy elements' by next to nothing, and Bi's in Bi₂Se₃ by over half.", "The gradients are those of the magnetic state, whose order, uneven filling of the orbitals or slight distortion can give a site a gradient or an asymmetry that the structure's symmetry forbids. Where it makes a site's atoms differ, the largest is given. An NQR line leaves out the hyperfine field of that order, which would split it."], "caution": "Some of these results are doubtful; see the notes after them.", "structure": {"cell": {"a": 6.152, "b": 15, "c": 6.153}, "sites": [["Sc", "4c", 0, 0.0939, 0.25], ["Sc", "4c", 0, 0.4065, 0.25], ["Sc", "8d", 0.25, 0.25, 0], ["Sn", "4c", 0, 0.6048, 0.25], ["Sb", "4c", 0, 0.8946, 0.25], ["N", "4c", 0, 0.2498, 0.25]], "relaxed_in": "r²SCAN", "starting_structure": "a calculated one from the Alexandria database"}, "values": {"sites": {"Sc1": {"Vzz_1e21_V_per_m2": -3.2, "asymmetry": 0.56, "isotope": "45Sc", "quadrupole_coupling_size_MHz": 17.0, "highest_NQR_line_MHz": 3.53}, "Sc2": {"Vzz_1e21_V_per_m2": -3.83, "asymmetry": 0.46, "isotope": "45Sc", "quadrupole_coupling_size_MHz": 20.4, "highest_NQR_line_MHz": 4.28}, "Sc3": {"Vzz_1e21_V_per_m2": -8.58, "asymmetry": 0.32, "isotope": "45Sc", "quadrupole_coupling_size_MHz": 45.6, "highest_NQR_line_MHz": 9.67}, "Sn": {"Vzz_1e21_V_per_m2": -2.79, "asymmetry": 0.04}, "Sb": {"Vzz_1e21_V_per_m2": -3.43, "asymmetry": 0.06, "Vzz_axis": "along b (towards a neighbouring Sc)", "isotope": "121Sb", "quadrupole_coupling_size_MHz": 45.1, "highest_NQR_line_MHz": 13.5}, "N": {"Vzz_1e21_V_per_m2": 2.39, "asymmetry": 0.0, "isotope": "14N", "quadrupole_coupling_size_MHz": 1.18, "highest_NQR_line_MHz": 0.886}}}, "ground_state": {"method": "r²SCAN", "program": "dft", "energy_above_hull_meV_per_atom": 33, "magnetic_order": "ferromagnetic"}, "notes_on_the_results": {"notes": ["By Löwdin's projections, Sb's p orbital along the axis of Vzz holds 1.38 electrons, and the two across it 1.34 each on average. These counts move charge from anions to cations, so they compare only between sites with like neighbours, and to about 0.03 electron. In our tests an imbalance of under 0.2 electron followed the gradient poorly.", "At Sc1, Sc2, Sc3, Sn and N, a coarser mesh of k-points may change the gradient by up to a quarter, or by 0.04 × 10²¹ V/m² where it is small.", "The remaining notes are on the crystal's structure and ground state.", "DFT often gives a metal weak moments that the real one lacks, so this one's may not be real."]}, "run_times": {"this_property": ["r²SCAN single point with electric field gradients, 2 runs (14 atoms, spin-polarised): 48 s (320 k-points) and 86 s (756 k-points) on 16 vCPUs (AMD EPYC).", "r²SCAN single point (14 atoms, 320 k-points, spin-polarised): 51 s on 16 vCPUs (AMD EPYC).", "Together these used 49 vCPU-minutes."]}}